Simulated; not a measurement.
{"formula": "TlSn2VF8", "space_group": "P-1", "property": "electric field gradients and quadrupole couplings", "method": {"name": "r²SCAN+U (U = 1 eV on V)", "program": "dft", "known_error": "In our tests on 74 crystals, none a known magnet or with a U, 83 quadrupole couplings lay typically 10% from the measured ones, but small ones can be far off, and in four salts with nearly degenerate d orbitals Fe's Mössbauer splittings were mostly 1.6 to 3 times too large."}, "notes": ["The gradients are for atoms at rest. Vzz is the tensor's principal value of largest size. A coupling is the size of eQVzz/h, for the isotope's tabulated quadrupole moment Q (Stone, IAEA, INDC(NDS)-0833, 2021). A site's number counts its element's sites in the structure's order.", "Spin–orbit coupling is left out, which can move the gradients at and beside Tl and Sn. In our tests it moved some heavy elements' by next to nothing, and Bi's in Bi₂Se₃ by over half.", "We haven't compared a gradient at Tl with measurement, so the known error doesn't cover it.", "The gradients are those of the magnetic state, whose order, uneven filling of the orbitals or slight distortion can give a site a gradient or an asymmetry that the structure's symmetry forbids. Where it makes a site's atoms differ, the largest is given. An NQR line leaves out the hyperfine field of that order, which would split it.", "The remaining notes are on the crystal's structure and ground state.", "In our tests on five chlorides and bromides, the gap in r²SCAN with a U was up to 1.5 eV too narrow. We have tested no fluoride, whose gap may be several eV too narrow.", "r²SCAN+U can choose the wrong magnetic order, or give one to a crystal that really has none."], "caution": "The crystal's structure or ground state is in some doubt; see the notes after the results.", "values": {"sites": {"Tl": {"Vzz_1e21_V_per_m2": 13.1, "asymmetry": 0.69}, "Sn": {"Vzz_1e21_V_per_m2": -22.4, "asymmetry": 0.41}, "V": {"Vzz_1e21_V_per_m2": -7.3, "asymmetry": 0.2, "Vzz_axis": "towards a neighbouring F", "isotope": "51V", "quadrupole_coupling_size_MHz": 9.18, "highest_NQR_line_MHz": 1.96}, "F1": {"Vzz_1e21_V_per_m2": 8.36, "asymmetry": 0.71}, "F2": {"Vzz_1e21_V_per_m2": 8.38, "asymmetry": 0.66}, "F3": {"Vzz_1e21_V_per_m2": 10.3, "asymmetry": 0.52}, "F4": {"Vzz_1e21_V_per_m2": 7.28, "asymmetry": 0.44}}}, "structure": {"cell": {"a": 4.818, "b": 5.044, "c": 8.198, "alpha": 81.06, "beta": 87.14, "gamma": 91.22}, "sites": [["Tl", "1a", 0, 0, 0], ["Sn", "2i", 0.4707, 0.4514, 0.7393], ["V", "1b", 0, 0, 0.5], ["F", "2i", 0.1925, 0.8407, 0.3309], ["F", "2i", 0.2425, 0.8449, 0.6668], ["F", "2i", 0.2702, 0.3226, 0.453], ["F", "2i", 0.2478, 0.4242, 0.1083]], "relaxed_in": "r²SCAN+U (U = 1 eV on V)", "starting_structure": "a calculated one from the Alexandria database"}, "ground_state": {"method": "r²SCAN+U", "program": "dft", "energy_above_hull_meV_per_atom": 46, "magnetic_order": "ferromagnetic", "kind_of_order_is_decided_in_this_method": false}, "notes_on_the_results": {"notes": ["By Löwdin's projections, V's d orbitals hold 3.06 electrons, and dxy + dx²−y² − (dxz + dyz)/2 − dz² is −0.73, with z along the axis of Vzz. These counts move charge from anions to cations, so they compare only between sites with like neighbours, and to about 0.03 electron. A positive imbalance makes Vzz more positive, but uneven p orbitals, which aren't counted, often outweigh it.", "The remaining notes are on the crystal's structure and ground state.", "Started from a learned potential's guess instead, DFT relaxes the crystal into another form, with space group P-1 and 16.89 Å³ per atom, which is 23 meV per atom lower, and which the energy above the hull doesn't count.", "The magnetic order is undecided, since the lowest states are too close to rank with confidence.", "The gap depends on the order: in r²SCAN+U and on the same k-points, another state, with opposed spins and no net moment, has a gap that is 0.10 eV wider.", "The electrons with a U may settle in several states, and this is the lowest that a search found in this cell."]}, "run_times": {"this_property": ["r²SCAN+U single point with electric field gradients (12 atoms, 224 k-points, spin-polarised): 78 s on 16 vCPUs (Intel Xeon).", "r²SCAN+U single point (12 atoms, 224 k-points, spin-polarised): 65 s on 16 vCPUs (Intel Xeon).", "Together these used 38 vCPU-minutes."]}}